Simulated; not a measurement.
{"material": "amorphous SiO₂/largely crystalline HfO₂ with an oxide layer of 50% Ge and 50% Nb", "family": "dipole layers between amorphous silica and largely crystalline hafnia", "design": {"dopant": "Nb", "codopant": "Ge", "share": 50}, "added_cations_1e14_per_cm2": {"Ge": 3.63, "Nb": 3.63}, "method": "Learned potentials made this structure. NEP89 quenched the two films, and PET-MAD relaxed them, and then, with every mass set to 25 u, melted the middle of the stack at 5000 K, held it at 3200 K for 4.5 ps, cooled it to 1400 K in 9 ps and then to 100 K, and relaxed it. r²SCAN at 500 eV (PAW, Γ point, dipole correction) then relaxed it for up to 12 steps, towards 0.12 eV/Å. Atoms tagged 0 stayed where the potentials put them, and those tagged 2 moved as one body. The undoped stacks' and crystalline oxides' values were calculated beforehand in the DFT code, with the same PAW files. A threshold shift is the vacuum step of a blank, which is the same stack with a layer of HfO₂, less this stack's.", "check_against_measurements": "This method missed its check: for six elements, differences between mean shifts were 0.32 V off, where 0.25 was allowed and predicting no change gives 0.44. That supports a large change's direction, and not its size. The other quantities are unchecked. No measured shift was compared for Ge. No measured shift was compared for Nb.", "limits": "There is no silicon channel, gate metal or fixed charge, and the layer was put at the interface by hand. The potentials have no explicit long-range electrostatics. PET-MAD's energies favour large dipoles more than r²SCAN's do, so it probably exaggerates differences between layers. The slab's free faces can set its gap. The melt's height is fixed by an assumed volume for each oxide, which the added thickness mostly repeats.", "note": "This is one small glass. Its step scatters from glass to glass by 0.6 to 1.2 V, depending on the layer, so only the mean of many is a prediction. A state's shares are as the DFT code divides it among the atoms, and another division would give other shares.", "zero_of_the_shifts": "The blank only adds HfO₂ to HfO₂, which should shift nothing, yet its vacuum step lies 0.26 ± 0.05 V from that of the stack with no layer, for an unknown cause. So the zero of these shifts is unsure by about that much, and those from the blank were mostly more negative than the measured ones. This layer's mean shift is negative from the blank and positive from the stack with no layer, so the calculation doesn't show which way it moves a threshold.", "threshold_shift_of_all_cells_V": {"mean": -0.135, "standard_error": 0.064, "cells": 125, "mean_from_the_stack_with_no_layer": 0.124}, "r2SCAN": {"vacuum_step_hafnia_less_silica_eV": -1.365, "slab_gap_eV": 3.303, "highest_filled_state_shares": {"Si": 0.0, "O": 0.95, "Hf": 0.04, "Nb": 0.01, "Ge": 0.0}, "lowest_empty_state_shares": {"Si": 0.0, "O": 0.32, "Hf": 0.07, "Nb": 0.59, "Ge": 0.02}, "threshold_shift_V": -0.028, "largest_force_left_eV_per_angstrom": 0.098, "dopants": {"Ge": {"effective_coordination_number": 4.13, "oxygen_bond_angstrom": 1.772, "share_of_its_oxygens_on_Si": 0.18, "share_of_its_oxygens_on_Hf": 0.65}, "Nb": {"effective_coordination_number": 4.45, "oxygen_bond_angstrom": 1.9, "share_of_its_oxygens_on_Si": 0.0, "share_of_its_oxygens_on_Hf": 0.78}}, "Si_O_Si_bridges": 46, "oxygens_on_one_Si": 4, "O_O_bonds": 0}, "structure_from_the_learned_potentials": {"cell_angstrom": [10.5, 10.5, 30.0], "elements": "Si O O O O O O O O O Si Si O Si O O O O O Si O O Si Si Si O O Si O O O O O Si Si Si Si O O O Si O Si O O Si O Si O O O O O O O Si Si O O Si O Si Si O O Si O O O O O Si Hf Hf O Hf Hf O O O Hf O Hf O O O O O O O O O O O Hf Hf O O O O O O O O O O O Hf O O O Hf O Hf Hf O Hf O O Hf O Hf Hf O O Hf O O Hf O O Hf Hf O Hf O O O Hf O Hf O O Hf O O Nb O Nb Ge O Ge O O O O O O O Ge Ge O Nb O O O O Nb O O", "tags": "01001000000011111010000110011010001111010101011010101011001001100001111011121212221222222221112211222112122112121211121212221112211121211112122111111111111111111111111111", "positions_angstrom": [[1.001, 0.464, 6.487], [0.027, 10.069, 10.861], [0.733, 9.462, 5.86], [10.414, 1.648, 6.145], [2.605, 9.258, 12.418], [9.079, 9.995, 8.824], [3.467, 5.588, 7.699], [7.79, 6.24, 5.499], [2.524, 7.428, 5.874], [0.857, 7.606, 7.812], [3.625, 1.691, 6.95], [9.263, 5.832, 6.082], [7.442, 3.974, 12.279], [4.122, 9.5, 11.88], [5.908, 3.446, 15.284], [3.072, 8.328, 18.596], [7.308, 6.567, 11.802], [1.061, 4.887, 8.048], [1.268, 1.22, 12.424], [0.24, 6.236, 8.442], [2.949, 3.075, 7.437], [9.174, 3.035, 8.178], [0.988, 7.881, 6.209], [8.131, 5.209, 11.468], [3.311, 4.422, 11.498], [4.939, 6.402, 5.551], [7.831, 2.153, 6.121], [10.41, 1.093, 11.566], [0.343, 6.387, 10.039], [4.55, 7.909, 7.631], [4.922, 1.771, 10.361], [6.599, 3.22, 8.178], [0.977, 0.293, 8.093], [2.572, 4.368, 8.311], [7.694, 2.386, 11.93], [10.428, 0.244, 9.339], [0.53, 5.961, 11.6], [7.372, 8.992, 10.673], [10.41, 6.859, 5.489], [5.262, 8.375, 12.216], [3.802, 6.824, 6.666], [7.747, 2.285, 10.323], [9.294, 2.764, 6.555], [8.032, 4.828, 9.889], [5.089, 1.95, 6.283], [6.396, 7.785, 11.198], [3.072, 4.215, 9.872], [7.906, 3.385, 9.156], [3.686, 2.965, 12.234], [3.947, 0.714, 8.184], [3.46, 0.279, 17.103], [9.305, 6.053, 7.706], [10.453, 1.754, 10.053], [6.349, 5.993, 7.661], [1.853, 5.071, 11.919], [4.796, 1.818, 11.968], [7.565, 9.588, 9.155], [6.233, 4.165, 5.724], [0.492, 7.29, 12.499], [6.339, 5.727, 6.054], [6.504, 0.295, 8.929], [4.946, 0.477, 9.401], [1.718, 10.377, 13.259], [2.498, 0.951, 6.039], [7.126, 8.416, 8.136], [6.422, 2.822, 6.592], [9.533, 4.225, 5.829], [9.665, 5.151, 11.949], [5.636, 7.142, 9.927], [4.576, 5.245, 12.109], [4.318, 9.741, 10.269], [5.906, 7.376, 8.366], [0.055, 5.747, 19.393], [7.363, 5.432, 17.969], [3.337, 1.915, 19.732], [8.828, 7.053, 24.082], [3.808, 6.52, 18.657], [1.824, 8.308, 22.498], [3.78, 9.372, 20.863], [1.828, 0.333, 22.693], [3.577, 9.72, 22.982], [5.327, 8.308, 22.5], [5.527, 4.933, 13.914], [0.08, 5.904, 24.506], [3.577, 3.097, 24.453], [8.827, 5.581, 22.696], [0.077, 8.343, 24.455], [5.325, 3.057, 22.496], [7.073, 3.096, 24.452], [7.076, 8.346, 24.457], [3.578, 0.657, 24.506], [10.374, 9.618, 20.781], [7.7, 6.968, 16.702], [0.968, 3.699, 15.721], [3.577, 4.468, 22.982], [0.077, 9.718, 22.984], [1.743, 10.257, 19.391], [7.657, 5.36, 14.288], [0.078, 3.095, 24.451], [7.076, 0.656, 24.511], [1.828, 3.058, 22.497], [7.036, 9.205, 20.844], [0.098, 4.287, 20.917], [3.578, 5.906, 24.509], [2.067, 6.282, 19.761], [8.826, 8.308, 22.5], [5.329, 0.332, 22.692], [1.838, 3.113, 20.256], [5.631, 6.81, 14.59], [5.326, 5.582, 22.693], [0.198, 7.945, 18.72], [7.077, 9.718, 22.986], [6.366, 1.165, 17.16], [1.829, 7.053, 24.08], [5.263, 3.046, 20.3], [3.84, 3.065, 17.017], [8.917, 8.228, 20.32], [8.826, 0.332, 22.697], [3.61, 4.713, 14.693], [5.328, 1.803, 24.08], [8.334, 6.546, 19.397], [8.827, 1.804, 24.082], [5.326, 7.053, 24.082], [7.075, 5.907, 24.506], [8.56, 9.591, 18.62], [3.692, 0.027, 19.022], [1.24, 3.928, 18.529], [0.078, 0.656, 24.507], [1.828, 1.805, 24.08], [10.468, 7.058, 20.964], [0.218, 1.832, 20.139], [1.61, 8.301, 20.26], [7.076, 4.469, 22.981], [6.134, 3.509, 18.407], [0.078, 4.469, 22.981], [5.435, 5.858, 17.707], [7.062, 3.882, 20.849], [5.085, 6.88, 20.177], [8.95, 2.953, 20.444], [1.83, 5.583, 22.69], [10.382, 0.254, 18.775], [3.573, 8.347, 24.452], [8.826, 3.058, 22.498], [0.863, 7.564, 16.788], [9.073, 1.628, 12.378], [10.033, 1.867, 17.517], [7.477, 7.026, 14.874], [5.539, 9.318, 18.84], [6.93, 0.206, 18.708], [2.254, 10.039, 16.112], [2.36, 8.35, 15.705], [5.617, 2.797, 16.849], [2.539, 6.001, 16.989], [10.133, 7.373, 15.244], [9.064, 4.19, 18.898], [6.316, 1.872, 12.581], [4.361, 0.42, 12.616], [8.331, 8.299, 13.655], [5.608, 1.077, 19.849], [10.086, 8.17, 13.69], [5.383, 8.503, 20.59], [8.346, 4.129, 16.574], [2.68, 4.311, 16.186], [8.179, 1.327, 19.622], [0.672, 9.847, 16.968], [2.372, 0.452, 14.622], [3.66, 4.203, 20.774], [10.05, 3.691, 17.103], [0.274, 9.749, 13.676], [10.415, 5.755, 17.347]]}, "structure_after_r2SCAN": {"cell_angstrom": [10.5, 10.5, 30.0], "elements": "Si O O O O O O O O O Si Si O Si O O O O O Si O O Si Si Si O O Si O O O O O Si Si Si Si O O O Si O Si O O Si O Si O O O O O O O Si Si O O Si O Si Si O O Si O O O O O Si Hf Hf O Hf Hf O O O Hf O Hf O O O O O O O O O O O Hf Hf O O O O O O O O O O O Hf O O O Hf O Hf Hf O Hf O O Hf O Hf Hf O O Hf O O Hf O O Hf Hf O Hf O O O Hf O Hf O O Hf O O Nb O Nb Ge O Ge O O O O O O O Ge Ge O Nb O O O O Nb O O", "tags": "01001000000011111010000110011010001111010101011010101011001001100001111011121212221222222221112211222112122112121211121212221112211121211112122111111111111111111111111111", "positions_angstrom": [[1.001, 0.464, 6.487], [0.039, 10.063, 10.862], [0.733, 9.462, 5.86], [10.414, 1.648, 6.145], [2.641, 9.295, 12.443], [9.079, 9.995, 8.824], [3.467, 5.588, 7.699], [7.79, 6.24, 5.499], [2.524, 7.428, 5.874], [0.857, 7.606, 7.812], [3.625, 1.691, 6.95], [9.263, 5.832, 6.082], [7.513, 3.998, 12.306], [4.156, 9.502, 11.893], [6.139, 3.487, 15.349], [3.312, 8.425, 18.689], [7.34, 6.572, 11.811], [1.061, 4.887, 8.048], [1.281, 1.23, 12.433], [0.24, 6.236, 8.442], [2.949, 3.075, 7.437], [9.174, 3.035, 8.178], [0.988, 7.881, 6.209], [8.183, 5.227, 11.463], [3.352, 4.405, 11.491], [4.939, 6.402, 5.551], [7.831, 2.153, 6.121], [10.427, 1.082, 11.571], [0.368, 6.411, 10.035], [4.55, 7.909, 7.631], [4.94, 1.773, 10.363], [6.599, 3.22, 8.178], [0.977, 0.293, 8.093], [2.572, 4.368, 8.311], [7.717, 2.403, 11.944], [10.431, 0.242, 9.344], [0.587, 5.98, 11.593], [7.377, 8.989, 10.671], [10.41, 6.859, 5.489], [5.282, 8.363, 12.222], [3.802, 6.824, 6.666], [7.747, 2.302, 10.338], [9.294, 2.764, 6.555], [8.046, 4.829, 9.892], [5.089, 1.95, 6.283], [6.412, 7.776, 11.199], [3.09, 4.206, 9.864], [7.906, 3.385, 9.156], [3.638, 2.925, 12.212], [3.947, 0.714, 8.184], [3.621, 0.375, 17.143], [9.305, 6.053, 7.706], [10.465, 1.75, 10.06], [6.349, 5.993, 7.661], [1.916, 5.102, 11.909], [4.802, 1.83, 11.967], [7.565, 9.588, 9.155], [6.233, 4.165, 5.724], [0.573, 7.294, 12.509], [6.339, 5.727, 6.054], [6.504, 0.295, 8.929], [4.948, 0.48, 9.404], [1.77, 10.419, 13.295], [2.498, 0.951, 6.039], [7.126, 8.416, 8.136], [6.422, 2.822, 6.592], [9.533, 4.225, 5.829], [9.718, 5.171, 11.932], [5.65, 7.134, 9.93], [4.668, 5.157, 12.102], [4.334, 9.744, 10.281], [5.906, 7.376, 8.366], [0.276, 5.84, 19.487], [7.584, 5.503, 18.06], [3.565, 2.008, 19.79], [9.056, 7.147, 24.175], [4.024, 6.608, 18.759], [2.052, 8.402, 22.59], [4.007, 9.494, 20.951], [2.056, 0.427, 22.785], [3.805, 9.814, 23.074], [5.555, 8.402, 22.592], [5.69, 4.891, 13.911], [0.308, 5.998, 24.598], [3.805, 3.191, 24.545], [9.055, 5.675, 22.788], [0.305, 8.437, 24.547], [5.553, 3.151, 22.589], [7.301, 3.19, 24.544], [7.304, 8.44, 24.55], [3.806, 0.75, 24.599], [10.601, 9.707, 20.87], [7.877, 6.978, 16.718], [1.203, 3.767, 15.821], [3.805, 4.562, 23.074], [0.305, 9.812, 23.076], [1.969, 10.346, 19.465], [7.819, 5.381, 14.316], [0.306, 3.189, 24.543], [7.304, 0.75, 24.603], [2.056, 3.152, 22.589], [7.256, 9.312, 20.938], [0.324, 4.381, 21.008], [3.806, 6.0, 24.601], [2.285, 6.374, 19.852], [9.054, 8.402, 22.592], [5.557, 0.426, 22.784], [2.072, 3.194, 20.338], [5.73, 6.761, 14.588], [5.554, 5.676, 22.785], [0.427, 8.033, 18.81], [7.305, 9.812, 23.078], [6.574, 1.234, 17.252], [2.057, 7.147, 24.172], [5.496, 3.138, 20.386], [4.084, 3.172, 17.127], [9.135, 8.315, 20.41], [9.054, 0.426, 22.789], [3.807, 4.695, 14.748], [5.556, 1.897, 24.172], [8.552, 6.647, 19.471], [9.055, 1.898, 24.174], [5.554, 7.147, 24.174], [7.303, 6.001, 24.598], [8.778, 9.67, 18.72], [3.904, 0.113, 19.058], [1.473, 4.008, 18.612], [0.306, 0.75, 24.599], [2.056, 1.899, 24.172], [10.692, 7.154, 21.055], [0.453, 1.924, 20.239], [1.832, 8.391, 20.354], [7.304, 4.563, 23.074], [6.388, 3.58, 18.487], [0.306, 4.563, 23.073], [5.657, 5.926, 17.832], [7.292, 3.976, 20.935], [5.287, 6.994, 20.282], [9.18, 3.048, 20.535], [2.058, 5.677, 22.782], [10.604, 0.344, 18.88], [3.801, 8.441, 24.544], [9.054, 3.151, 22.59], [1.084, 7.636, 16.87], [9.083, 1.613, 12.38], [10.273, 1.955, 17.628], [7.561, 7.033, 14.906], [5.767, 9.41, 18.927], [7.158, 0.302, 18.812], [2.412, 10.128, 16.153], [2.566, 8.44, 15.767], [5.853, 2.875, 16.932], [2.785, 6.095, 17.061], [10.387, 7.405, 15.307], [9.292, 4.283, 18.991], [6.311, 1.959, 12.597], [4.44, 0.415, 12.621], [8.474, 8.26, 13.705], [5.844, 1.175, 19.949], [10.229, 8.158, 13.754], [5.595, 8.619, 20.679], [8.582, 4.204, 16.666], [2.906, 4.387, 16.282], [8.424, 1.416, 19.711], [0.86, 9.928, 17.041], [2.454, 0.51, 14.637], [3.89, 4.294, 20.855], [10.286, 3.771, 17.189], [0.349, 9.764, 13.722], [10.653, 5.837, 17.441]]}, "run_times": ["melt and quench of 2 cells with the learned potential PET-MAD, 64 runs (170 atoms): 2,487 to 5,472 s each on 4 vCPUs (AMD EPYC, Intel Xeon).", "r²SCAN relaxation, 128 runs (170 atoms): 121 to 1,749 s each on 16 vCPUs (AMD EPYC, Intel Xeon).", "HSE06 single point, 4 runs (170 atoms): 461 to 986 s each on 16 vCPUs (AMD EPYC, Intel Xeon)."]}